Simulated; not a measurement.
{"formula": "Y2Pt9Al16", "space_group": "Immm", "property": "relaxed structure and formation energy", "method": {"name": "r²SCAN", "program": "dft", "known_error": "On alloys and other crystals with few anions or none in our tests, it missed measured formation enthalpies by 0.05 eV per atom and volumes by 1.5% on average. Its competing phases and elements may have used any of our builds. Put on one zero, their energies agreed within 0.13 meV per atom in nine of ten, but about one magnetic run in fifty ended in another state."}, "notes": ["A learned potential took the relaxation's first steps, and DFT finished it. No distortion of lower symmetry was looked for, except any that an order of spins or orbitals brings, so the crystal may be unstable against one.", "The values with spin–orbit coupling rest on a further run, with no atom moved. All the others leave it out.", "The hull is built from a list of measured and predicted phases of these elements, in the same method. Most of those were relaxed by a learned potential and then loosely by DFT, which in a few left the potential's cell as it was.", "In our tests the cohesive energies of 22 transition metals missed by 0.4 eV per atom on average, and a compound carries its elements' errors in proportion.", "The states at the Fermi level are averaged over about 0.1 eV.", "A label such as Pt1 counts that element's sites, in the structure's order.", "The formation energy is relative to hcp Y (ferromagnetic in r²SCAN, unlike the real metal; the moments lower that metal by about 40 meV per Y atom), fcc Pt and fcc Al.", "Our list of phases has no other structure of this formula, so none was compared."], "values": {"formation_energy_eV_per_atom": -1.058, "energy_above_hull_meV_per_atom": 12, "cohesive_energy_eV_per_atom": 5.39, "band_gap_eV": 0.0, "states_at_fermi_level_per_eV_per_atom": 0.23, "unenhanced_sommerfeld_coefficient_mJ_per_K2_per_mol_of_atoms": 0.55, "density_g_per_cm3": 8.79, "volume_Å3_per_atom": 16.55, "magnetic_order": "none", "formation_energy_with_spin_orbit_eV_per_atom": -1.049, "band_gap_with_spin_orbit_eV": 0.0, "states_at_fermi_level_with_spin_orbit_per_eV_per_atom": 0.25, "dimensions_of_bonding": 3, "is_polar": false, "nearest_neighbours_Å": {"Pt–Al": 2.46, "Y–Pt": 3.25}, "neighbours": {"Y": "6 Pt (4 at 3.25 and 2 at 3.35 Å) and 12 Al at 3.28 to 3.71 Å", "Pt1": "8 Al (4 at 2.50 and 4 at 2.61 Å) [cube]", "Pt2": "8 Al (2 at 2.51, 2 at 2.62 and 4 at 2.70 Å) and 2 Pt at 3.02 Å", "Pt3": "8 Al (4 at 2.52, 2 at 2.67 and 2 at 2.69 Å) and 2 Y at 3.35 Å", "Pt4": "7 Al at 2.46 to 2.67 Å, 1 Pt at 3.02 Å and 2 Y at 3.25 Å", "Al1": "4 Pt (2 at 2.62 and 2 at 2.67 Å) and 7 Al (1 at 2.71, 4 at 2.86 and 2 at 2.96 Å)", "Al2": "4 Pt (2 at 2.56 and 2 at 2.61 Å), 5 Al (4 at 2.90 and 1 at 3.20 Å) and 2 Y at 3.28 Å", "Al3": "4 Pt (1 at 2.51, 2 at 2.52 and 1 at 2.53 Å), 5 Al (2 at 2.83, 1 at 2.84 and 2 at 2.86 Å) and 1 Y at 3.29 Å", "Al4": "5 Pt (1 at 2.50, 2 at 2.53 and 2 at 2.70 Å), 7 Al at 2.80 to 3.29 Å and 1 Y at 3.38 Å", "Al5": "4 Pt (1 at 2.46, 2 at 2.67 and 1 at 2.69 Å), 5 Al (1 at 2.80, 2 at 2.83 and 2 at 2.99 Å) and 3 Y (2 at 3.31 and 1 at 3.71 Å)"}, "lowest_mixture_of_other_formulas": [{"formula": "YPt3Al5", "space_group": "Pnma", "share_of_atoms": 0.431, "formation_energy_eV_per_atom": -1.104, "structure_is_by_analogy": true}, {"formula": "Pt2Al3", "space_group": "P-3m1", "share_of_atoms": 0.327, "formation_energy_eV_per_atom": -1.083, "structure_is_from": "the Materials Project"}, {"formula": "Y4Pt9Al24", "space_group": "P-1", "share_of_atoms": 0.242, "formation_energy_eV_per_atom": -0.993, "structure_is_by_analogy": true}], "energy_above_that_mixture_meV_per_atom": 12}, "structure": {"cell": {"a": 4.119, "b": 11.932, "c": 18.186}, "sites": [["Y", "4i", 0, 0, 0.2283], ["Pt", "2a", 0, 0, 0], ["Pt", "4h", 0, 0.2489, 0.5], ["Pt", "4j", 0.5, 0, 0.3738], ["Pt", "8l", 0, 0.3162, 0.3399], ["Al", "4g", 0, 0.3864, 0], ["Al", "4j", 0.5, 0, 0.0881], ["Al", "8l", 0, 0.1191, 0.3913], ["Al", "8l", 0, 0.1704, 0.0799], ["Al", "8l", 0, 0.3088, 0.2044]], "relaxed_in": "r²SCAN", "before_relaxation": {"source": "a guess, made by putting other elements into another crystal's structure, and relaxing or resizing it with learned potentials", "space_group": "Immm", "cell": {"a": 4.136, "b": 11.924, "c": 18.169}, "sites": [["Y", "4i", 0, 0, 0.228], ["Pt", "2a", 0, 0, 0], ["Pt", "4h", 0, 0.2477, 0.5], ["Pt", "4j", 0.5, 0, 0.3742], ["Pt", "8l", 0, 0.3157, 0.3403], ["Al", "4g", 0, 0.387, 0], ["Al", "4j", 0.5, 0, 0.0868], ["Al", "8l", 0, 0.1188, 0.3917], ["Al", "8l", 0, 0.1718, 0.0794], ["Al", "8l", 0, 0.309, 0.2044]]}}, "notes_on_the_results": {"notes": ["The relaxed crystal is itself among the listed phases, one built by analogy with a form of Ce₂Pt₉Al₁₆.", "No lower state came from starting with parallel spins."]}, "run_times": {"relaxation_and_ground_state": ["The learned potential PET-MAD, first guess at the structure, which DFT may not use (27 atoms): 17 s on 4 vCPUs (AMD EPYC).", "r²SCAN single point (27 atoms, 24 k-points, spin-polarised): 28 s on 4 vCPUs (AMD EPYC).", "r²SCAN single point, 4 runs (27 atoms): from 8 s (81 k-points, light settings) to 18 s (216 k-points) on 16 vCPUs (AMD EPYC), summing to 53 s.", "r²SCAN relaxation, 2 runs (27 atoms, 5 steps): 16 s (80 k-points) and 30 s (216 k-points) on 16 vCPUs (AMD EPYC).", "r²SCAN single point with band energies (27 atoms, 144 k-points, bands at 117 k-points): 30 s on 16 vCPUs (AMD EPYC).", "r²SCAN single point with density of states (27 atoms, 48 k-points, 384-point k-mesh for the density of states): 14 s on 16 vCPUs (AMD EPYC).", "r²SCAN+SOC single point with density of states (27 atoms, 48 k-points, 384-point k-mesh for the density of states): 52 s on 16 vCPUs (AMD EPYC).", "Together these used 55 vCPU-minutes."]}}